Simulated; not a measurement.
{"formula": "Sc2O2BrCl", "space_group": "Pmm2", "property": "band gap's change with temperature", "method": {"name": "the non-adiabatic theory of Allen, Heine and Cardona, with r²SCAN's electrons and harmonic phonons from displaced atoms in a supercell", "program": "VASP 6.6.1, with our DFT code for the Born charges and the electronic permittivity; UPET 0.3.1 for the learned potentials; phonopy 4.13.0 to test the phonons; and our own scripts for the force constants, the longest polar waves and Fröhlich's estimate", "known_error": "In our tests on tetrahedral group IV, III–V and II–VI semiconductors, 12 slopes near 300 K were typically 12% off measurement, mostly too gentle, and 15 zero-point shifts 40% off (most against the values in Miglio et al., arXiv:2011.12765), mostly too large in size, but other crystals may err far more: in LiH the method missed nearly all of the gap's measured fall from 0 to 300 K."}, "notes": ["Each shift, and each change of the cell, is from the static crystal, whose atoms are at rest. A band edge's shift is positive upward in energy. The edges' wave vectors are the ground state's, and a real or warm crystal may order its valleys otherwise. Excitons, spin–orbit coupling and the phonons' anharmonicity are left out.", "Any expansion would have been doubtful here, as the learned potential that gives it has no dispersion, which layers, chains and molecules need.", "The phonons were calculated in one supercell, of 108 atoms and with one wave vector for its electrons, and interpolated to a mesh of 20×18×12, with a correction for longer polar waves.", "A broadening of the levels by 20 meV leaves the polar phonons' part of the slope unsure by about 20%, and usually too steep.", "The interpolation has the atoms' dipoles but not their quadrupoles, which overstates the piezoelectric coupling to sound, and can steepen the gap's fall by a few hundredths of a meV/K.", "The vibrations are calculated without rVV10, in the cell that was relaxed with it.", "In our tests on layered HfS₂ and MoSe₂, the gap's fall from 0 to 300 K at a fixed lattice was a fifth and a half of the measured one (PMC9502516 and PMC8978178), and the expansion made both misses larger.", "Fröhlich's binding, αħω, is what the field of the polar phonons alone would give a carrier at its band edge, and is only for comparison. Its mass is the square of the mean of √m over directions and over the edge's bands, a polar phonon's energy from the edge.", "A band edge's k is in the reciprocal vectors of the cell that is given.", "The remaining notes are on the crystal's structure and ground state.", "The gap in r²SCAN+rVV10 is typically 20 to 30% too narrow, by our tests."], "caution": "Some of these results are doubtful; see the notes after them.", "values": {"slope_at_300_K_meV_per_K": null, "zero_point_shift_meV": null, "shift_at_300_K_meV": null, "change_from_0_to_300_K_meV": null, "band_gap_at_300_K_in_r²SCAN+rVV10_eV": null, "by_vibrations_at_a_fixed_lattice": {"slope_at_300_K_meV_per_K": -0.87, "zero_point_shift_meV": -454, "shift_at_300_K_meV": -624}, "valence_edge_at_a_fixed_lattice": {"at": "the zone-boundary point k = (0.5, 0, 0.5)", "slope_at_300_K_meV_per_K": 0.58, "zero_point_shift_meV": 204, "shift_at_300_K_meV": 331}, "conduction_edge_at_a_fixed_lattice": {"at": "Γ", "slope_at_300_K_meV_per_K": -0.3, "zero_point_shift_meV": -250, "shift_at_300_K_meV": -293}, "frohlich_coupling": {"hole": 3.8, "electron": 3.8}, "frohlich_binding_meV": {"hole": 225, "electron": 226}, "frohlich_mass_m_e": {"hole": 3.0, "electron": 3.0}, "mean_electronic_permittivity": 3.6, "mean_static_permittivity": 8.7, "mean_polar_phonon_meV": 59, "mean_phonon_meV": 36, "rms_displacement_along_one_axis_pm": {"O": {"0 K": 5.4, "300 K": 9.0}, "Cl": {"0 K": 6.2, "300 K": 13.9}, "Sc": {"0 K": 4.2, "300 K": 8.5}, "Br": {"0 K": 5.2, "300 K": 14.5}}}, "structure": {"cell": {"a": 3.504, "b": 3.938, "c": 8.383}, "sites": [["Sc", "1a", 0, 0, 0], ["Sc", "1d", 0.5, 0.5, 0.2224], ["O", "1b", 0, 0.5, 0.0763], ["O", "1c", 0.5, 0, 0.1464], ["Br", "1b", 0, 0.5, 0.4583], ["Cl", "1c", 0.5, 0, 0.7849]], "relaxed_in": "r²SCAN+rVV10", "starting_structure": "a calculated one from the Open Quantum Materials Database"}, "ground_state": {"method": "r²SCAN+rVV10", "program": "our DFT code", "energy_above_hull_meV_per_atom": 11, "band_gap_eV": 3.81, "magnetic_order": "none"}, "notes_on_the_results": {"notes": ["The crystal distorts, or has imaginary modes at rest or under a slight strain, in the learned potential PET-OMAD, which relaxes the structure in place of DFT.", "The thermal expansion is left out, since in the learned potential PET-MAD, which relaxes the structure in place of DFT, some modes change so steeply with strain that the approximation fails by 300 K, as it does near a soft mode or in a very anharmonic crystal.", "Taken at face value it gives a mean linear coefficient of 57.5 × 10⁻⁶/K.", "Without the expansion there are no totals, and the values at a fixed lattice aren't those of a real crystal.", "Halving that mesh moves the shifts at 0 and 300 K by 10 and 8 meV, and the slope by 0.08 meV/K.", "In VASP's runs for the vibrations, the gap between the wave vectors of the ground state's edges is 3.88 eV before any shift.", "The modes that slide and bend the layers are therefore rough, and so is the slope, which they feed."]}, "run_times": {"this_property": ["Our DFT code, r²SCAN single point (6 atoms, 80 k-points): 8 s on 4 vCPUs (Intel Xeon).", "Our DFT code, r²SCAN DFPT permittivity and Born charges with their ground state (6 atoms, 80 k-points, further k-points of its own for the field's response): 31 s on 4 vCPUs (Intel Xeon).", "The learned potential PET-OMAD, relaxation (6 atoms): 9 s on 4 vCPUs (Intel Xeon).", "The learned potential PET-MAD, relaxation, and quasi-harmonic phonons in supercells (6-atom unit cell): 1.9 min on 4 vCPUs (Intel Xeon).", "Our DFT code, r²SCAN+rVV10 single point with band energies, 4 runs (6 atoms, 80 k-points): from 6 s (bands at 11 k-points) to 8 s (bands at 15 k-points) on 4 vCPUs (Intel Xeon), summing to 27 s."]}}